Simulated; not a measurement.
{"formula": "Sr4CaF10", "space_group": "I4/m", "property": "refractive index and optical absorption", "method": {"name": "r²SCAN by independent particles, moved to HSE06's gap, without excitons, local fields, phonons or spin–orbit coupling", "program": "dft", "known_error": "In our tests on 54 crystals with direct gaps over 1.2 eV, it missed the refractive index measured below the gap by 3% on average, while Abbe numbers were about a quarter too high, and absorption near the edge was often only half the measured."}, "notes": ["The onsets rest on HSE06's gap, which is too narrow in such halides, and leave out excitons, which lower a real edge and so take back part of that error. In our tests on five, that gap lay from 1.5 eV under the measured edge of absorption to 0.3 above it.", "The remaining notes are on the crystal's structure and ground state.", "The gap of a halide in r²SCAN is typically 25 to 35% too narrow, by our tests."], "values": {"refractive_index_at_long_wavelengths": 1.46, "electronic_permittivity": 2.13, "refractive_index_at_589_nm": 1.47, "birefringence_at_long_wavelengths": 0.0, "birefringence_at_589_nm": 0.0, "abbe_number": 110, "onset_of_direct_absorption_at_1_per_μm_eV": 9.21, "onset_above_band_gap_eV": 0.15, "onset_of_direct_absorption_at_10_per_μm_eV": 9.74, "direct_absorption_at_589_nm_per_μm": 0, "efficiency_of_an_ideal_solar_cell_0.5_μm_thick_by_direct_absorption_percent": 0.0}, "structure": {"cell": {"a": 9.046, "c": 5.725}, "sites": [["Sr", "8h", 0.2021, 0.3993, 0], ["Ca", "2a", 0, 0, 0], ["F", "4d", 0, 0.5, 0.25], ["F", "16i", 0.0975, 0.194, 0.2422]], "relaxed_in": "r²SCAN", "starting_structure": "a calculated one from the Alexandria database"}, "ground_state": {"method": "r²SCAN", "program": "dft", "energy_above_hull_meV_per_atom": 8, "magnetic_order": "none"}, "notes_on_the_results": {"notes": ["Every transition is moved up by 1.43 eV, which makes the least direct gap 9.19 eV, as in HSE06. The band gap in HSE06 is 9.06 eV, and without phonons nothing is absorbed between the two.", "The transition across r²SCAN's least direct gap, at Γ, is allowed: its Kane energy 2|p|²/m is 7.02 eV, as a mean over polarisations. That is summed over the 4 transitions within about 0.03 eV of the lowest.", "Up to 16 eV, the mean ε₂, smoothed, has peaks of 2.8 at 12.8 eV, 2.9 at 13.8 eV and 2.0 at 15.4 eV."]}, "run_times": {"this_property": ["HSE06 single point with band energies (15 atoms, 24 k-points, bands at 1 k-point): 14 s on 16 vCPUs (AMD EPYC).", "r²SCAN single point with independent-particle optics, 2 runs (15 atoms, 81 k-points): 15 s (1 k-point for the optics, 64 empty bands) and 3.5 min (85 empty bands) on 4 vCPUs (AMD EPYC).", "Together these used 19 vCPU-minutes."]}}